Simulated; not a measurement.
{"formula": "NbGe2", "space_group": "I4/mmm", "property": "Bader charges", "method": {"name": "r²SCAN, with Bader's analysis of the density", "program": "our DFT code", "known_error": "In our tests on over 100 crystals, our DFT code's and VASP's mean charges of an element differed by 0.01 e in the median, and by about 0.3 e at most, in perchlorates, where our DFT code's match a calculation with all the electrons."}, "notes": ["A Bader charge is not an oxidation state: in a salt it's usually smaller, and in an alloy it also counts how the atoms share the space.", "Our own script averages the atoms' charges, and gives any maximum of the density on a bond between two like atoms of a non-metal or metalloid to those atoms.", "Electrons between the atoms, as in an electride, count as an atom's unless the density has a maximum there."], "values": {"mean_charges_e": {"Nb": 0.96, "Ge": -0.48}, "mean_basin_volumes_Å3": {"Nb": 14.7, "Ge": 17.1}}, "structure": {"cell": {"a": 3.387, "c": 8.507}, "sites": [["Nb", "2a", 0, 0, 0], ["Ge", "4e", 0, 0, 0.3363]], "relaxed_in": "r²SCAN", "starting_structure": "a calculated one from the Alexandria database"}, "ground_state": {"method": "r²SCAN", "program": "our DFT code", "energy_above_hull_meV_per_atom": 85, "magnetic_order": "none"}, "notes_on_the_results": {"notes": ["The remaining notes are on the crystal's structure and ground state.", "The crystal lies 85 meV per atom above another structure of this formula, one from the Materials Project in space group P6_222."]}, "run_times": {"this_property": ["Our DFT code, r²SCAN single point with Bader charges (3 atoms, 4,608 k-points): 15 s on 4 vCPUs (AMD EPYC)."]}}